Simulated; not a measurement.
{"step": "Si–H + H in a bond of the channel → bare Si + H₂, in a cell of charge +1", "site": "a dangling bond on Si, backed by two Si and one O", "place": "0.6 Å into the Si from interface 2, the lower (001) face of Si under Al₂O₃", "stack": "Al₂O₃ on Si(001)", "series": ["H that takes the H off one passivated site (at H120, a dangling bond on Si, backed by two Si and one O) in a stack of Al₂O₃ on Si(001), by that H", "the step X–H + H in a bond of the channel → bare X + H₂, in a cell of charge +1 (X is the site's own atom), at the dangling bonds in a stack of Al₂O₃ on Si(001)"], "model": "The clean cell has 255 atoms and is 10.9 × 10.9 Å in the plane. It repeats 17 Å of Si and 15 Å of amorphous Al₂O₃, with no vacuum. The cell is a periodic stack of 17 Å of Si(001), at its own r²SCAN lattice in the plane, and 15 Å of amorphous Al₂O₃, of about 3.2 g/cm³. The channel's two faces have 24 Si–O and 4 Si–H bonds, and 2 Si–Si between their own atoms. The film has just enough oxygen to close every shell. The learned potentials NEP89 and PET-MAD melted the film and cooled it over about 110 ps, with restraints that kept the faces' chosen bonds, the layers and a small dipole, and kept it from crystallising. It was chosen from several such quenches for a clean gap and a weak field in the channel, in r²SCAN. r²SCAN made and undid 12 defects in it, to let it settle, and relaxed its atoms and its period. A real interface has many local structures, and this is only one model. The disorder of so small a cell leaves a built-in field of about 0.7 V/nm in the film, in HSE06, which shifts its levels with depth.", "method": "Plane-wave PAW DFT in our DFT code, with waves that fade out about a cutoff of 510 eV and end at 561, the one k-point (¼, ¼, ¼) and 0.01 eV of Gaussian smearing. A model of springs sketched routes for this step, with its possible partners and the sides from which they meet. A learned potential followed those, and proposed 3 routes. The meta-GGA r²SCAN took a single point at each one's top, and relaxed the ends of the lowest 2, with all atoms free in a fixed lattice. It ran a climbing-image nudged elastic band of five inner images on 2 of them, and the one with about the lowest top is given, with a preference for the named bonds and for low ends. The screened hybrid HSE06 then relaxed that route's ends and band again. The values in the double range-separated hybrid HISS are single points on HSE06's structures. A charge's periodic images are removed by this study's own solution of Komsa and Pasquarello's model for layered dielectrics. A band edge is the bulk's in the same functional, lined up by the potential in its layer. Every functional's start, top and end were solved with a search for lower electronic states. This is one step at one site of one model, and another mechanism can be lower. The energies have no vibrations, tunnelling or temperature.", "known_errors": "Against 10 measured activation energies of H₂'s reaction with dangling bonds and of the H's loss, with zero-point terms, HSE06 was 0.35 eV off on average (16% of their size). That missed our marks, but beat predicting no change between like cases. The others' mean misses were: HISS 0.36 eV (17%), r²SCAN 0.39 eV (18%). At the Si and Ge of a channel, its barriers counted from H₂ in the gas were on average 0.33 eV too low (21%), and its energies to free an H atom 0.48 eV too high (18%). Some of the measured barriers count from H₂ dissolved in the oxide, which could move that first error by 0.1 eV (6%) either way. Those are all in Si, SiGe, SiC or SiO₂, and no other material's, passivant's or step's energy was checked. This stack's HSE06 barrier for holes from Si into amorphous Al₂O₃, as a mean over its interfaces, is 0.44 eV (14%) under the median of 4 laboratories' measurements, which span 0.8 eV. This stack's HSE06 barrier for electrons from the valence edge of Si into amorphous Al₂O₃, as a mean over its interfaces, is 0.74 eV (22%) under the median of 2 laboratories' measurements. In 162 cases drawn at random, a wider search from another seed found a top over 0.1 eV lower in r²SCAN for 11, by up to 1.05 eV (65% of its barrier). In 124 cases, VASP's r²SCAN barrier on the same structures differed by 0.01 eV on average (0.9%). A site alone was relaxed once from the clean stack's structure, with no search for lower forms. ", "conventions": "The reaction energy is the end's less the start's. Each is this route's own local minimum, with the reactants or the products side by side, and their lowest form can lie well under it. Atoms keep their numbers in the clean stack, but for added ones and the site's own H, which follow those, and z runs across the layers. Each near atom is given in one periodic image, so a bond may cross the cell's edge. An IAO charge is an atom's charge in our DFT code's intrinsic atomic orbitals. This thin cell's gap is wider than the bulk's, so it can hold a carrier on atoms that it would leave in a thick layer.", "bonds_in_HSE06": {"broken": ["Si2–H256", "Si2–H257", "Si9–H257"], "formed": ["Si2–Si9", "H256–H257"]}, "barrier_eV": {"HSE06": 1.0, "HISS": 1.17, "r²SCAN": 0.99}, "reverse_barrier_eV": {"HSE06": 0.86, "HISS": 0.91, "r²SCAN": 0.86}, "reaction_energy_eV": {"HSE06": 0.14, "HISS": 0.26, "r²SCAN": 0.13}, "eV over the neutral dangling bond alone, H₂ in the gas and a hole at the valence edge of Si": {"start": {"HSE06": -0.38, "HISS": -0.63, "r²SCAN": -0.16}, "top": {"HSE06": 0.62, "HISS": 0.54, "r²SCAN": 0.83}, "end": {"HSE06": -0.24, "HISS": -0.37, "r²SCAN": -0.03}}, "agreement_of_the_functionals": {"spread_of_the_barrier": "0.18 eV, or 18% of HSE06's barrier", "all_give_the_reaction_energy_one_sign": true}, "paths": {"HSE06": {"distance_along_it_angstrom": [0.0, 1.19, 2.03, 3.0, 3.67, 4.32, 5.17], "uncorrected_energy_eV": [0.0, 0.99, 0.37, 0.16, 0.15, 0.16, 0.14], "lengths_angstrom": {"Si1–H257": [2.93, 3.02, 3.53, 4.01, 4.43, 4.45, 5.16], "Si2–Si9": [3.04, 2.42, 2.31, 2.31, 2.31, 2.31, 2.3], "Si2–H256": [1.48, 1.6, 2.13, 2.78, 3.19, 2.9, 2.61], "Si2–H257": [1.65, 1.61, 2.03, 2.52, 2.45, 2.67, 3.24], "Si9–H257": [1.61, 1.98, 2.72, 3.1, 3.38, 3.43, 4.2], "H256–H257": [2.25, 1.12, 0.77, 0.75, 0.75, 0.75, 0.75]}}, "r²SCAN": {"distance_along_it_angstrom": [0.0, 0.68, 1.44, 2.51, 3.57, 4.3, 5.22], "uncorrected_energy_eV": [0.0, 0.15, 0.98, 0.33, 0.15, 0.15, 0.13], "lengths_angstrom": {"Si1–H257": [2.95, 2.76, 3.05, 3.68, 4.26, 4.68, 5.24], "Si2–Si9": [3.08, 2.77, 2.41, 2.31, 2.31, 2.31, 2.31], "Si2–H256": [1.48, 1.48, 1.61, 2.34, 3.14, 3.18, 2.62], "Si2–H257": [1.65, 1.67, 1.62, 2.23, 2.49, 2.58, 3.26], "Si9–H257": [1.62, 1.59, 2.0, 2.86, 3.27, 3.58, 4.26], "H256–H257": [2.29, 1.94, 1.11, 0.76, 0.75, 0.75, 0.75]}}}, "hydrogen's_vibrations_in_r²SCAN": {"moving_atoms_with_all_others_held": ["H256", "H257"], "harmonic_modes_per_cm": {"start": [578, 605, 829, 896, 1792, 2178], "top": ["1093i", 544, 651, 947, 1663, 1757], "end": [160, 254, 267, 387, 406, 4254]}, "zero_point_energy_to_add_eV": {"barrier": {"H": -0.082, "D": -0.058}, "reverse_barrier": {"H": -0.01, "D": -0.007}, "reaction_energy": {"H": -0.071, "D": -0.05}}}, "rates": {"about": "Estimates as (kT/h) exp(−barrier/kT), with any zero-point term above, and with no entropy or tunnelling. They are for atoms that already lie as at that end, so the supply of a reactant isn't in them. A barrier under 0.15 eV has none, nor has a path with no top between its ends, or an end that is held or that lies over a dip. The isotope ratio is from the harmonic partition functions of the modes above. An error of 0.1 eV is a factor of 18 at 125 °C, and of 6 at 400 °C.", "forward at 125 °C": {"log10_per_second": {"HSE06": 1.3, "HISS": -0.9, "r²SCAN": 1.4}, "spread_in_decades": 2.3, "rate_over_that_with_D_for_every_moving_H": 2.2}, "forward at 400 °C": {"log10_per_second": {"HSE06": 6.3, "HISS": 5.0, "r²SCAN": 6.3}, "spread_in_decades": 1.3, "rate_over_that_with_D_for_every_moving_H": 1.7}, "reverse at 125 °C": {"log10_per_second": {"HSE06": 2.2, "HISS": 1.5, "r²SCAN": 2.2}, "spread_in_decades": 0.7, "rate_over_that_with_D_for_every_moving_H": 2.3}, "reverse at 400 °C": {"log10_per_second": {"HSE06": 6.8, "HISS": 6.4, "r²SCAN": 6.8}, "spread_in_decades": 0.4, "rate_over_that_with_D_for_every_moving_H": 2.1}}, "electrons_in_HSE06": {"gap of Si, eV": 1.13, "start": {"iao_charges": {"H256": -0.11, "H257": -0.13, "Si2": 0.91, "Si1": 0.99, "Si9": 0.13}, "localised orbitals over the valence edge of Si": [{"eV": 1.12, "spin": "both", "filling": 0.0, "largest_shares": {"Si9": 0.15, "H257": 0.06, "Si2": 0.05, "Si30": 0.03}}]}, "top": {"iao_charges": {"H256": -0.02, "H257": 0.12, "Si2": 0.77, "Si1": 0.98, "Si9": -0.13}}, "end": {"iao_charges": {"H256": -0.03, "H257": 0.04, "Si2": 0.82, "Si1": 0.99, "Si9": -0.14}, "localised orbitals over the valence edge of Si": [{"eV": 0.83, "spin": "both", "filling": 0.0, "largest_shares": {"Si2": 0.33, "H256": 0.06, "Si9": 0.05}}]}}, "ends_in_HSE06": {"start": [{"atom": "H256", "bonds_angstrom": {"Si2": 1.478}}, {"atom": "H257", "bonds_angstrom": {"Si9": 1.609, "Si2": 1.645}, "bond_angles_degrees": [138.6]}, {"atom": "Si2", "bonds_angstrom": {"H256": 1.478, "O116": 1.613, "H257": 1.645, "Si10": 2.272}, "bond_angles_degrees": [91.8, 102.5, 112.2, 112.9, 114.8, 119.0]}, {"atom": "Si1", "bonds_angstrom": {"O119": 1.672, "O117": 1.691, "Si16": 2.345, "Si9": 2.356}, "bond_angles_degrees": [87.5, 106.0, 106.4, 112.4, 117.9, 124.8]}, {"atom": "Si9", "bonds_angstrom": {"H257": 1.609, "Si18": 2.341, "Si17": 2.356, "Si1": 2.356}, "bond_angles_degrees": [93.2, 103.4, 103.7, 113.5, 117.6, 123.1]}], "end": [{"atom": "H256", "bonds_angstrom": {"H257": 0.75}}, {"atom": "H257", "bonds_angstrom": {"H256": 0.75}}, {"atom": "Si2", "bonds_angstrom": {"O116": 1.608, "Si10": 2.286, "Si9": 2.304}, "bond_angles_degrees": [115.5, 116.0, 123.4]}, {"atom": "Si1", "bonds_angstrom": {"O119": 1.677, "O117": 1.684, "Si9": 2.345, "Si16": 2.36}, "bond_angles_degrees": [87.9, 106.2, 108.9, 111.1, 117.2, 123.2]}, {"atom": "Si9", "bonds_angstrom": {"Si2": 2.304, "Si1": 2.345, "Si18": 2.352, "Si17": 2.393}, "bond_angles_degrees": [89.0, 100.6, 113.1, 113.9, 114.7, 120.4]}]}, "near_atoms_in_HSE06_angstrom": {"start": {"H257": [-0.31, 0.23, 0.48], "H256": [1.04, 1.12, -1.07], "Si2": [0.31, 1.7, 0.08], "Si9": [-1.16, -0.44, 1.68], "O116": [-1.01, 2.52, -0.37], "O147": [-0.82, 0.61, -2.51], "O119": [-2.09, -1.66, -1.32], "Si1": [-2.73, -1.4, 0.2], "Si18": [0.43, -1.69, 2.85], "Al182": [-2.49, -0.02, -2.23], "Si10": [1.7, 2.6, 1.62], "Al145": [0.23, -0.57, -3.43], "O117": [-3.62, -0.12, -0.46], "Al163": [-1.09, -3.05, -1.99], "Si17": [-2.45, 1.12, 2.89], "O123": [3.21, -2.09, -1.51], "O217": [1.96, -0.76, -3.56], "Si5": [3.55, -2.26, 0.05], "Si3": [-2.26, 3.55, 0.1], "Al253": [-0.58, 2.09, -3.64], "O125": [2.99, 3.46, -1.31], "O165": [0.85, 3.15, -3.53], "Si20": [0.23, 3.9, 2.9], "O179": [3.13, 1.66, -3.4], "Si7": [2.66, 4.16, 0.09], "Si6": [-4.98, 0.78, 0.1], "Si16": [-3.88, -3.01, 1.45], "Al229": [2.53, 3.28, -2.95], "O124": [5.03, 1.07, -1.2]}, "top, those over 0.1 Å from the start": {"H257": [0.0, 0.0, 0.0], "H256": [0.74, 0.61, -0.57], "Si2": [0.0, 1.53, 0.51], "Si9": [-1.09, -0.32, 1.62], "O116": [-1.1, 2.42, -0.28]}, "end, those over 0.1 Å from the start": {"H257": [2.1, -0.04, -1.08], "H256": [1.86, 0.57, -0.71], "Si2": [-0.15, 1.52, 0.65], "Si9": [-1.12, -0.35, 1.6], "O116": [-1.14, 2.45, -0.21], "O147": [-0.74, 0.64, -2.43], "Si10": [1.7, 2.54, 1.51], "Si3": [-2.36, 3.57, 0.15]}}, "other_routes_in_r²SCAN": ["Its top lies 0.06 eV under the given one's, and in it Si2–O147 also breaks."], "run_times": ["r²SCAN relaxation in our DFT code (255 atoms): 63 s on 16 vCPUs (AMD EPYC).", "r²SCAN single point with a search for lower states in our DFT code, 5 runs (254 to 256 atoms): 123 to 339 s each on 16 vCPUs (AMD EPYC, AMD EPYC 9755, Intel Xeon).", "sketches of the reaction's routes from a model of springs: 4 s on 2 vCPUs (Intel Xeon).", "searches for saddles and their ends with a learned potential, and not DFT (256 atoms): 61 s on one shared H100.", "r²SCAN single point in our DFT code, 3 runs (256 atoms): 42 to 59 s each on 16 vCPUs (AMD EPYC, Intel Xeon).", "r²SCAN relaxation of a reaction's end in our DFT code, 5 runs (254 to 256 atoms): 61 to 308 s each on 16 vCPUs (AMD EPYC, Intel Xeon).", "r²SCAN elastic band in our DFT code, 2 runs (256 atoms): 661 to 738 s each on 16 vCPUs (AMD EPYC).", "HSE06 relaxation in our DFT code (255 atoms): 289 s on 16 vCPUs (AMD EPYC).", "HSE06 single point with a search for lower states in our DFT code (255 atoms): 433 s on 32 vCPUs (AMD EPYC).", "HSE06 relaxation of a reaction's end in our DFT code, 2 runs (256 atoms): 282 to 610 s each on 16 vCPUs (AMD EPYC 9755, Intel Xeon).", "HSE06 elastic band in our DFT code (256 atoms): 3,145 s on 32 vCPUs (AMD EPYC 9755).", "HSE06 single point with a search for lower states in our DFT code, 4 runs (254 to 256 atoms): 32 to 33 s each on one H100.", "HSE06 relaxation of a reaction's end in our DFT code (254 atoms): 20 s on one H100.", "HISS single point with a search for lower states in our DFT code, 4 runs (254 to 256 atoms): 48 s each on one H100.", "HISS single point with a search for lower states in our DFT code (255 atoms): 512 s on 32 vCPUs (AMD EPYC).", "r²SCAN displacements of hydrogen in our DFT code, 3 runs (256 atoms): 320 to 451 s each on 16 vCPUs (Intel Xeon)."]}